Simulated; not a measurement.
{"formula": "Cs2GeCl6", "space_group": "Fm-3m", "property": "point defect", "of": {"defect": "S on Cl's site"}, "method": {"name": "r²SCAN+rVV10 supercell at one k-point, searched from several starting structures in PBEsol, corrected for its size, and set against HSE06's band edges", "program": "VASP 6.6.1, with our DFT code for the band edges and the permittivity, and pydefect 0.10.1 for the correction", "known_error": "Twenty-four acceptors' levels were 0.26 eV from measured ones on average, and mostly too deep; formation energies were 0.5 eV off for Schottky and Frenkel pairs, nearly all in halides, and a like calculation of neutral oxygen vacancies was 0.8 eV off."}, "notes": ["Charges from +3 to −1 were calculated, in a supercell of 54 atoms whose images lie 12.4 Å apart. There, at one mean-value k-point, away from Γ, VASP relaxed 20 defect structures with PBEsol, and then, with r²SCAN+rVV10, the best at each charge that the defect held. A relaxation stops, often at its first step in the second functional, once it is predicted to gain under 4 meV more in the first or 8 meV in the second, and that gain is counted. One that runs out of steps may have up to 50 meV left. The size correction (after Kumagai and Oba) uses a static permittivity of 5.0.", "The remaining notes are on the crystal's structure and ground state.", "The gap of a halide in r²SCAN+rVV10 is typically 25 to 35% too narrow, by our tests."], "caution": "Some of these results are doubtful; see the notes after them.", "values": {"host_band_gap_eV": 3.46, "stable_charges": [3, 1, 0, -1], "transition_levels": [{"charges": "+3/+1", "above_valence_band_eV": 0.96, "below_conduction_band_eV": 2.5}, {"charges": "+1/0", "above_valence_band_eV": 1.78, "below_conduction_band_eV": 1.69}, {"charges": "0/-1", "above_valence_band_eV": 2.68, "below_conduction_band_eV": 0.79}], "formation_energy_with_fermi_level_at_valence_band_top_eV": {"+3": -2.25, "+2": -1.1, "+1": -0.32, "0": 1.45, "-1": 4.13}, "formation_energy_with_fermi_level_in_mid_gap_eV": 1.41, "growth_for_these_energies": {"favours_the_defect": "most", "chemical_potentials_from_elements_at_0_K_eV": {"S": 0.0, "Cl": -1.28}, "in_equilibrium_with": ["elemental S", "solid CsCl from the Materials Project", "solid GeS₂ from the Materials Project"]}, "unpaired_electrons": {"+3": 0, "+1": 0, "0": 1, "-1": 0}, "capture_of_a_carrier": {"charge_before": -1, "captures": "hole", "zero_phonon_line_eV": 2.68, "relaxation_energy_eV": 0.68, "mean_phonon_energy_meV": 30, "huang_rhys_factor": 22.7, "classical_barrier_to_nonradiative_capture_eV": 1.48, "emission_peak_if_radiative_eV": 2.0, "emission_width_at_300_K_eV": 0.46}}, "structure": {"cell": {"a": 10.147}, "sites": [["Cs", "8c", 0.25, 0.25, 0.25], ["Ge", "4a", 0, 0, 0], ["Cl", "24e", 0.2281, 0, 0]], "relaxed_in": "r²SCAN+rVV10", "starting_structure": "a measured one from the Crystallography Open Database"}, "ground_state": {"method": "r²SCAN+rVV10", "program": "our DFT code", "energy_above_hull_meV_per_atom": 0, "magnetic_order": "none"}, "notes_on_the_results": {"notes": ["Aligned by the mean electrostatic potential, HSE06's valence-band top lies 0.61 eV below r²SCAN+rVV10's, and its conduction-band bottom 0.34 eV above r²SCAN+rVV10's, whose gap is 2.52 eV with the supercell's settings. Unless it is said below, a deep level stays put while those edges move, so its depth changes by that edge's shift.", "The level (+3/+1) takes more than one electron at once (negative U), and there the charge +2 lies 0.18 eV higher.", "At a charge of −1, it has 1 Ge at 2.17 Å, where Cl had 1 Ge at 2.32 Å. At a charge of 0, with one unpaired electron and 78% of the atoms' spin on one S, it has 1 Ge at 2.26 Å, where Cl had 1 Ge at 2.32 Å. At a charge of +1, it has 1 Cl at 2.04 Å and 1 Ge at 2.29 Å, where Cl had 1 Ge at 2.32 Å, and lies 1.0 Å off the site. At a charge of +3, it has 2 Cl at 2.05 Å, where Cl had 1 Ge at 2.32 Å (of which 1 Ge is now 5.01 Å away), and lies 2.3 Å off the site, and 2 Cl atoms have moved 0.7 Å towards the defect's site.", "At a charge of −1 the defect can capture a hole from the valence-band top, which frees 2.68 eV. The atoms then move, by 4.1 amu^½ Å in mass-weighted distance, and give 0.68 eV to phonons, so the emission peaks at 2.00 eV. Of that relaxation, 0.25 eV is the correction for the cell's size, mostly for the ions' polarisation beyond it. The motion and its forces are only those within the cell. By the forces that set off that motion, the phonons' mean energy is 30 meV, and so the Huang–Rhys factor is 23. That makes the band 0.34 eV wide at half its height in the cold, and 0.46 eV at 300 K. The two states' parabolas cross 1.5 eV up, which is the classical barrier to capture without light. Any error in HSE06's gap passes into these energies. Stiff modes rule the phonons' mean energy, so the Huang–Rhys factor is a lower bound. The hole is taken from its band's edge, though by this method it first traps itself in this crystal, by 0.66 eV, which would lower the zero-phonon line by as much. In our tests in GaN, this method's emission peaks were 0.15 to 0.9 eV too low.", "Cl₂ is taken as no richer than at 1000 K and 1 bar, and all else is at 0 K. With the Fermi level less than 0.75 eV above the valence-band top its energy is below zero, so it would form until it had pushed the Fermi level back.", "The size correction reaches 2.6 eV, so the energy at a charge of +3 is less sure. At a charge of +3 it has moved so far that it is really an interstitial beside a vacancy. Only the nearest neighbours are listed, so longer bonds may be left out. HSE06 often makes so wide a gap too narrow, by a few tenths of an eV or, in the widest, by over 2 eV, so levels may lie further from one edge or both than is given, and one just inside the true gap may be missed. The edges' error also passes into the formation energies of charged states, and of those with a shallow or localised carrier."]}, "run_times": {"this_property": ["Our DFT code, r²SCAN single point, 2 runs (9 atoms): 6 s (4×4×4 k-mesh) and 7 s (6×6×6 k-mesh) on 4 vCPUs (AMD EPYC).", "Our DFT code, r²SCAN single point with band energies, 2 runs (9 atoms, 4×4×4 k-mesh): 6 s (bands at 20 k-points) and 6 s (bands at 2 k-points) on 4 vCPUs (AMD EPYC).", "Our DFT code, HSE06 single point (9 atoms, 4×4×4 k-mesh): 11 s on 16 vCPUs (AMD EPYC).", "Our DFT code, r²SCAN single point with band energies (9 atoms, 4×4×4 k-mesh, bands at 4 k-points): 7 s on 4 vCPUs (Intel Xeon).", "Our DFT code, r²SCAN DFPT Γ-point phonons, permittivity and Born charges with their ground state (9 atoms, 4×4×4 k-mesh, further k-points of its own for the field's response): 11 s on 16 vCPUs (AMD EPYC).", "pydefect, finite-size charge corrections, 23 runs: 2 to 3 s each on 4 vCPUs (AMD EPYC), summing to 51 s.", "Its runs, timed or not, include those on the perfect crystal, and any on an element, but not those behind its hull of competing phases."]}}